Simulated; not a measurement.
{"formula": "Zn12In", "space_group": "I4/mmm", "property": "plasma frequency and Fermi velocity", "method": {"name": "r²SCAN", "program": "The DFT code and BoltzTraP2 26.3.1", "known_error": "In our tests on 28 metals, its plasma frequencies missed the measured ones by 13% in the median and were mostly too high, most of all in the magnets Fe and FeSn, at 1.7 and 2.6 times the measured."}, "notes": ["BoltzTraP2 interpolated the bands from 1765 irreducible k-points. The sums over the Fermi surface are at 300 K, without spin–orbit coupling. The plasma frequency is Drude's, unscreened. All electrons are taken to have one mean free path λ, which isn't calculated. Correlations that make electrons heavier are left out."], "values": {"plasma_frequency_eV": 8.12, "rms_fermi_velocity_1e5_m_per_s": 11.7, "resistivity_times_mean_free_path_1e-16_ohm_m2": 9.18, "lowest_plasma_frequency_eV": 7.99, "highest_plasma_frequency_eV": 8.35, "resistivity_times_mean_free_path_along_best_axis_1e-16_ohm_m2": 9.08, "resistivity_times_mean_free_path_along_worst_axis_1e-16_ohm_m2": 9.23}, "structure": {"cell": {"a": 8.68, "c": 5.404}, "sites": [["Zn", "8f", 0.25, 0.25, 0.25], ["Zn", "8i", 0.3483, 0, 0], ["Zn", "8j", 0.2721, 0.5, 0], ["In", "2a", 0, 0, 0]], "relaxed_in": "r²SCAN", "starting_structure": "a calculated one from the Alexandria database"}, "ground_state": {"method": "r²SCAN", "program": "dft", "energy_above_hull_meV_per_atom": 70, "magnetic_order": "none"}, "notes_on_the_results": {"notes": ["The plasma frequency is 7.99 eV in the ab plane and 8.35 along c, with a root mean square of 8.12. On their own k-mesh, these sums have 0.29 states per eV and atom at the Fermi level.", "The resistivity times λ is 9.23 × 10⁻¹⁶ Ω m² in the ab plane and 9.08 along c, with a harmonic mean of 9.18."]}, "run_times": {"this_property": ["r²SCAN single point with band energies (13 atoms, 256 k-points, bands at 46 k-points): 15 s on 4 vCPUs (AMD EPYC).", "r²SCAN single point with band energies, 8 runs (13 atoms, 256 k-points): from 11 s (bands at 120 k-points) to 40 s (bands at 1,765 k-points) on 16 vCPUs (AMD EPYC), summing to 2.9 min.", "BoltzTraP2, band interpolation and Boltzmann transport, 5 runs (13 atoms, 8 bands): from 23 s (265 irreducible k-points) to 43 s (1,765 irreducible k-points) on 4 vCPUs, summing to 2.5 min.", "Together these used 57 vCPU-minutes."]}}